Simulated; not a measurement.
{"formula": "CaIr2GaAs", "space_group": "P4/nmm", "property": "relaxed structure and formation energy", "method": {"name": "r²SCAN", "program": "our DFT code", "known_error": "On compounds other than oxides and halides in our tests, it missed measured formation enthalpies by 0.06 eV per atom and volumes by 1.6% on average. Its competing phases and elements may have used any of our builds. Put on one zero, their energies agreed within 0.13 meV per atom in nine of ten, but about one magnetic run in fifty ended in another state."}, "notes": ["A learned potential took the relaxation's first steps, and DFT finished it. No distortion of lower symmetry was looked for, except any that an order of spins or orbitals brings, so the crystal may be unstable against one.", "The values with spin–orbit coupling rest on a further run, with no atom moved. All the others leave it out. In our tests on six compounds, our DFT code and VASP differed by 0.01 eV per atom on average in the coupling's effect on the formation energy.", "The hull is built from a list of measured and predicted phases of these elements, in the same method. Most of those were relaxed by a learned potential and then loosely by DFT, which in a few left the potential's cell as it was.", "In our tests the cohesive energies of 22 transition metals missed by 0.4 eV per atom on average, and a compound carries its elements' errors in proportion.", "The states at the Fermi level are averaged over about 0.1 eV.", "A label such as Ir1 counts that element's sites, in the structure's order.", "Our list of phases has no other structure of this formula, so none was compared."], "values": {"formation_energy_eV_per_atom": -0.71, "energy_above_hull_meV_per_atom": 10, "cohesive_energy_eV_per_atom": 5.12, "band_gap_eV": 0.0, "states_at_fermi_level_per_eV_per_atom": 0.36, "unenhanced_sommerfeld_coefficient_mJ_per_K2_per_mol_of_atoms": 0.84, "density_g_per_cm3": 10.64, "volume_Å3_per_atom": 17.77, "magnetic_order": "none", "formation_energy_with_spin_orbit_eV_per_atom": -0.689, "band_gap_with_spin_orbit_eV": 0.0, "states_at_fermi_level_with_spin_orbit_per_eV_per_atom": 0.36, "dimensions_of_bonding": 3, "is_polar": false, "nearest_neighbours_Å": {"Ir–As": 2.42, "Ir–Ga": 2.53, "Ca–Ir": 3.11}, "neighbours": {"Ca": "8 Ir (4 at 3.11 and 4 at 3.37 Å), 4 As at 3.15 Å and 4 Ga at 3.34 Å", "Ir1": "4 As at 2.48 Å, 4 Ir at 2.89 Å and 4 Ca at 3.37 Å [IrAs₄ tetrahedron]", "Ir2": "1 As at 2.42 Å, 4 Ga at 2.53 Å and 4 Ca at 3.11 Å", "Ga": "4 Ir at 2.53 Å, 4 Ga at 2.89 Å and 4 Ca at 3.34 Å [distorted cuboctahedron]", "As": "5 Ir (1 at 2.42 and 4 at 2.48 Å) and 4 Ca at 3.15 Å"}, "lowest_mixture_of_other_formulas": [{"formula": "Ca4Ir8As7", "space_group": "P2_1/m", "share_of_atoms": 0.438, "formation_energy_eV_per_atom": -0.728, "structure_is_from": "the Materials Project"}, {"formula": "CaIr4Ga4", "space_group": "P4/mmm", "share_of_atoms": 0.425, "formation_energy_eV_per_atom": -0.592, "structure_is_from": "our own calculations"}, {"formula": "Ca14GaAs11", "space_group": "I4_1/acd", "share_of_atoms": 0.091, "formation_energy_eV_per_atom": -1.354, "structure_is_from": "the Materials Project"}, {"formula": "Ca3Ir7Ga2", "space_group": "R-3m", "share_of_atoms": 0.046, "formation_energy_eV_per_atom": -0.577, "structure_is_from": "our own calculations"}], "energy_above_that_mixture_meV_per_atom": 10}, "structure": {"origin_choice": 2, "cell": {"a": 4.084, "c": 10.655}, "sites": [["Ca", "2c", 0.25, 0.25, 0.2518], ["Ir", "2a", 0.75, 0.25, 0], ["Ir", "2c", 0.25, 0.25, 0.6401], ["Ga", "2b", 0.75, 0.25, 0.5], ["As", "2c", 0.25, 0.25, 0.8671]], "relaxed_in": "r²SCAN", "before_relaxation": {"source": "a guess, made by putting other elements into another crystal's structure, and relaxing or resizing it with learned potentials", "space_group": "P4/nmm", "origin_choice": 2, "cell": {"a": 4.088, "c": 10.696}, "sites": [["Ca", "2c", 0.25, 0.25, 0.2512], ["Ir", "2a", 0.75, 0.25, 0], ["Ir", "2c", 0.25, 0.25, 0.6393], ["Ga", "2b", 0.75, 0.25, 0.5], ["As", "2c", 0.25, 0.25, 0.867]]}}, "notes_on_the_results": {"notes": ["Through its 4 As, Ca shares edges with 4 Ca and 4 Ir, and corners with 4 Ca (Ca–As–Ca 133°) and 12 Ir. Through its 4 As, Ir1 shares edges with 4 Ca and 4 Ir, and corners with 8 Ca and 8 Ir (Ir–As–Ir 111 to 125°). Through its 1 As, Ir2 shares corners with 4 Ca and 4 Ir (Ir–As–Ir 125°). That count leaves out Ga.", "The formation energy is relative to fcc Ca, fcc Ir, α-Ga and black As (not its usual form).", "The relaxed crystal is itself among the listed phases, one built by analogy with a form of CaIr₂GaSi.", "No lower state came from starting with parallel spins."]}, "run_times": {"relaxation_and_ground_state": ["The learned potential PET-MAD, first guess at the structure, which DFT may not use (10 atoms): 12 s on 4 vCPUs (AMD EPYC).", "Our DFT code, r²SCAN single point, 5 runs (10 atoms): from 12 s (196 k-points, light settings) to 19 s (486 k-points) on 4 vCPUs (AMD EPYC), summing to 78 s.", "Our DFT code, r²SCAN relaxation (10 atoms, 256 k-points, 5 steps): 8 s on 16 vCPUs (AMD EPYC).", "Our DFT code, r²SCAN single point with band energies (10 atoms, 256 k-points, bands at 126 k-points): 10 s on 16 vCPUs (AMD EPYC).", "Our DFT code, r²SCAN single point with density of states (10 atoms, 147 k-points, 1,176-point k-mesh for the density of states): 18 s on 4 vCPUs (AMD EPYC).", "Our DFT code, r²SCAN+SOC single point with density of states (10 atoms, 147 k-points, 1,176-point k-mesh for the density of states): 32 s on 16 vCPUs (AMD EPYC).", "Together these used 21 vCPU-minutes."]}}